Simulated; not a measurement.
{"material": "Ir(001) on Si₃N₄(0001) (α-silicon nitride structure)", "family": "metal films on covalent crystals", "design": {"metal": "Ir(001)", "substrate": "alpha-Si3N4(0001)"}, "interface": "Ir(001) on Si₃N₄(0001) (α-silicon nitride structure)", "metal_structure": "fcc", "model": "A clean film on a clean face, at 0 K. It is strained to a common cell with at least six of its atoms to a layer, and never to a smaller one or a multiple of that, even where the two lattices match, so it usually meets the face at many different sites. The work of adhesion is the work to part them, or twice the metal's surface energy if that is less. The contact angle follows from it by the Young–Dupré equation.", "method": "r²SCAN+rVV10 with PAW at 450 eV, in the DFT code. The learned potential PET-MAD searched for the face's reconstruction and the film's placing, and DFT relaxed the lowest that it found, with the ceramic's lower half held and the film's outer layers rigid. There is no dipole correction. Each material's crystal and surface energy, and an insulator's band edges, were calculated once beforehand, and aren't among this design's timed runs.", "check_against_measurements": {"summary": "This method failed its check. The work of adhesion was compared with published wetting, mostly read at second hand. Nearly all is of liquid drops, whose works were divided by 0.78, the median ratio of the liquids' measured tensions to the calculated surface energies. On 27 pairs, changes were 0.65 J/m² off, where 0.45 was allowed and predicting none gives 0.61, and the values were 0.7 J/m² too high on average, perhaps because the measured faces were oxidised. Changes of metal on one crystal were 0.44 off, against 0.70, and changes of crystal 0.92, against 0.36. The angle was not scored, and the height and the barrier are unchecked. Only six of the listed crystals were compared, and no film of Sb, Bi or a compound.", "properties": {}}, "known_limit": "The work to part is the strained film's, while the metal's surface energy is the unstrained one. The contact angle, the cap on the work of adhesion and any interface energy therefore mix the two, and may be biased where the strain changes the film's area by over 5%, as it does in this cell. The size of that bias wasn't calculated.", "work_of_adhesion_J_per_m2": 2.87, "work_to_part_J_per_m2": 2.87, "work_to_part_before_sides_relax_J_per_m2": 4.68, "work_to_part_by_PET_MAD_J_per_m2": 2.07, "given_back_as_sides_relax_J_per_m2": {"film": 0.28, "ceramic": 1.54}, "contact_angle_degrees": 101, "metal_surface_energy_J_per_m2": 3.55, "ceramic_surface_energy_mean_of_both_faces_J_per_m2": 2.71, "first_layer_above_highest_ceramic_atom_angstrom": 1.7, "first_layer_to_nearest_ceramic_atom": {"Ir–N": {"least_angstrom": 1.99, "mean_angstrom": 2.43, "film_atoms": 15, "film_atoms_near_the_least": 9, "near_means_within_angstrom": 0.35}, "Ir–Si": {"least_angstrom": 2.34, "mean_angstrom": 2.71, "film_atoms": 15, "film_atoms_near_the_least": 8, "near_means_within_angstrom": 0.35}}, "in_the_top_angstrom_of_a_cell_of_the_bare_face": "4 N and 3 Si", "area_angstrom2": 103.8, "film_principal_strains": [-0.0108, -0.0482], "angle_as_laid_between_film_shortest_in_plane_bond_and_face_shortest_repeat_degrees": 0.0, "k_mesh": [3, 2, 1], "electron_barrier_with_HSE06_edges_eV": 4.22, "ceramic_HSE06_gap_on_its_mesh_eV": 6.14, "barrier_range_over_the_middle_atoms_eV": 0.44, "barrier_definition": "The bulk's HSE06 conduction edge, lined up on the electrostatic potential at the slab's middle atoms, less the slab's r²SCAN+rVV10 Fermi level. The range is the span of those atoms' line-ups. That span is between single sites of a thin, relaxed slab, and isn't the mean's error. In 173 test designs the innermost atoms alone moved the mean by at most about 0.25 eV.", "bulk_HSE06_and_r2SCAN_edges_seconds_on_16_CPUs": 224, "crystals": ["Si₃N₄ is indexed in P31c, with a = 7.742 Å, c = 5.614 Å, as DFT relaxed it. It started from the Materials Project's entry mp-2245, which PET-MAD relaxed first."], "structure_relaxed_by_PET_MAD": {"cell_angstrom": [[-3.871, 6.705, 0.0], [-11.613, -6.705, 0.0], [0.0, 0.0, 28.929]], "elements": ["N", "N", "N", "N", "N", "N", "Si", "Si", "Si", "Si", "Si", "Si", "N", "N", "N", "N", "Si", "Si", "Si", "Si", "Si", "Si", "N", "N", "N", "N", "N", "N", "N", "N", "N", "N", "N", "N", "Si", "Si", "Si", "Si", "Si", "Si", "N", "N", "N", "N", "Si", "Si", "Si", "Si", "Si", "Si", "N", "N", "N", "N", "N", "N", "N", "N", "N", "N", "N", "N", "Si", "Si", "Si", "Si", "Si", "Si", "N", "N", "N", "N", "Si", "Si", "Si", "Si", "Si", "Si", "N", "N", "N", "N", "N", "N", "N", "N", "N", "N", "N", "N", "Si", "Si", "Si", "Si", "Si", "Si", "N", "N", "N", "N", "Si", "Si", "Si", "Si", "Si", "Si", "N", "N", "N", "N", "N", "N", "Ir", "Ir", "Ir", "Ir", "Ir", "Ir", "Ir", "Ir", "Ir", "Ir", "Ir", "Ir", "Ir", "Ir", "Ir", "Ir", "Ir", "Ir", "Ir", "Ir", "Ir", "Ir", "Ir", "Ir", "Ir", "Ir", "Ir", "Ir", "Ir", "Ir", "Ir", "Ir", "Ir", "Ir", "Ir", "Ir", "Ir", "Ir", "Ir", "Ir", "Ir", "Ir", "Ir", "Ir", "Ir", "Ir", "Ir", "Ir", "Ir", "Ir", "Ir", "Ir", "Ir", "Ir", "Ir", "Ir", "Ir", "Ir", "Ir", "Ir"], "positions_angstrom": [[-5.569, 2.568, 6.002], [-9.44, -4.137, 6.002], [-2.764, 0.285, 5.84], [-10.506, 0.285, 5.84], [-2.72, 3.748, 5.825], [-6.591, -2.956, 5.825], [-1.308, 0.948, 6.092], [-9.05, 0.948, 6.092], [-4.232, 3.606, 6.315], [-8.103, -3.099, 6.315], [-6.131, 0.968, 6.135], [-10.002, -5.737, 6.135], [-11.434, -6.125, 5.5], [-7.563, 0.58, 5.5], [-3.931, -2.194, 6.773], [-11.673, -2.194, 6.773], [-5.474, -2.934, 7.065], [-13.216, -2.934, 7.065], [-3.62, -0.48, 7.026], [-11.362, -0.48, 7.026], [-6.5, 3.534, 7.199], [-10.371, -3.171, 7.199], [-5.12, 4.563, 7.389], [-8.992, -2.142, 7.389], [-8.894, 2.123, 7.353], [-12.765, -4.582, 7.353], [-5.298, 0.027, 7.271], [-13.04, 0.027, 7.271], [-6.613, 2.628, 8.675], [-10.484, -4.077, 8.675], [-6.037, -2.318, 8.635], [-13.779, -2.318, 8.635], [-2.866, -0.332, 8.647], [-10.608, -0.332, 8.647], [-8.056, 1.694, 8.775], [-11.927, -5.011, 8.775], [-6.098, -0.595, 8.722], [-13.84, -0.595, 8.722], [-5.188, 5.599, 8.76], [-9.059, -1.106, 8.76], [-15.472, -0.001, 8.706], [-7.729, -0.001, 8.706], [-3.873, 2.236, 9.574], [-7.744, -4.469, 9.574], [-3.649, 0.549, 9.915], [-11.391, 0.549, 9.915], [-2.522, 3.27, 9.915], [-6.393, -3.435, 9.915], [-5.442, 2.886, 9.915], [-9.313, -3.819, 9.915], [-1.242, 2.114, 10.137], [-8.985, 2.114, 10.137], [-5.29, 0.019, 10.137], [-13.032, 0.019, 10.137], [-5.081, 4.572, 10.137], [-8.952, -2.133, 10.137], [-6.067, 2.313, 11.442], [-9.915, -4.395, 11.447], [-2.829, 0.302, 11.401], [-10.606, 0.317, 11.479], [-2.711, 4.093, 11.466], [-6.581, -2.637, 11.44], [-1.32, 1.133, 11.567], [-9.07, 1.114, 11.574], [-4.192, 5.004, 11.576], [-8.049, -1.722, 11.564], [-6.135, 0.585, 11.538], [-13.843, 0.576, 11.573], [0.0, 0.008, 11.568], [-7.757, -0.014, 11.54], [-7.754, 4.462, 12.394], [-11.589, -2.228, 12.468], [-5.444, -2.911, 12.724], [-13.181, -2.85, 12.767], [-3.661, -0.546, 12.642], [-11.368, -0.541, 12.806], [-6.412, 3.423, 12.734], [-10.25, -3.291, 12.751], [-5.132, 4.574, 12.956], [-8.927, -2.183, 12.978], [-8.958, 2.109, 12.976], [-12.879, -4.554, 12.958], [-5.274, 0.008, 12.888], [-13.028, -0.012, 12.981], [-6.644, 2.628, 14.284], [-10.496, -4.202, 14.211], [-6.09, -2.27, 14.19], [-13.74, -2.232, 14.332], [-2.818, -0.169, 14.089], [-10.439, -0.383, 14.316], [-8.046, 1.657, 14.397], [-11.993, -5.059, 14.355], [-6.042, -0.548, 14.325], [-13.918, -0.524, 14.403], [-5.29, 5.601, 14.355], [-8.907, -1.178, 14.392], [-3.963, 6.665, 14.369], [-7.657, -0.006, 14.328], [-3.904, 2.421, 14.915], [-11.546, 2.12, 14.873], [-3.605, 0.755, 15.299], [-10.645, 0.783, 15.605], [-2.551, 3.342, 15.591], [-6.956, -3.108, 15.412], [-5.466, 2.927, 15.552], [-9.329, -4.615, 15.435], [-1.258, 2.132, 15.801], [-9.051, 1.624, 15.85], [-5.107, 0.02, 15.606], [-13.403, 0.394, 15.75], [-5.471, 4.661, 15.786], [-8.369, -2.102, 15.806], [-13.404, 3.668, 17.239], [-11.047, 5.155, 17.584], [-8.665, 6.449, 17.556], [-6.259, 7.684, 17.25], [-15.613, 2.433, 17.554], [-11.884, 1.609, 17.748], [-9.569, 3.052, 17.287], [-7.255, 4.263, 17.613], [-4.885, 5.54, 17.589], [-14.202, 0.2, 17.615], [-14.489, 6.077, 17.66], [-12.183, 7.46, 17.637], [-9.84, 8.771, 17.69], [-7.452, 10.042, 17.736], [-16.802, 4.694, 17.694], [-14.992, 4.236, 19.525], [-12.702, 5.602, 19.565], [-10.4, 6.907, 19.53], [-8.054, 8.25, 19.556], [-5.706, 9.595, 19.594], [-13.768, 2.029, 19.518], [-11.404, 3.37, 19.574], [-9.103, 4.69, 19.437], [-6.76, 6.07, 19.475], [-4.436, 7.363, 19.499], [-12.418, -0.204, 19.591], [-10.089, 1.142, 19.592], [-7.79, 2.489, 19.578], [-5.468, 3.82, 19.592], [-3.137, 5.161, 19.568], [-13.205, 3.806, 21.512], [-10.882, 5.147, 21.512], [-8.56, 6.488, 21.512], [-6.237, 7.829, 21.512], [-15.528, 2.465, 21.512], [-11.914, 1.571, 21.512], [-9.592, 2.912, 21.512], [-7.269, 4.253, 21.512], [-4.947, 5.594, 21.512], [-14.237, 0.23, 21.512], [-14.495, 6.041, 21.512], [-12.173, 7.382, 21.512], [-9.85, 8.723, 21.512], [-7.527, 10.064, 21.512], [-16.818, 4.7, 21.512], [-15.011, 4.253, 23.429], [-12.689, 5.594, 23.429], [-10.366, 6.935, 23.429], [-8.043, 8.276, 23.429], [-5.721, 9.617, 23.429], [-13.721, 2.018, 23.429], [-11.398, 3.359, 23.429], [-9.076, 4.7, 23.429], [-6.753, 6.041, 23.429], [-4.43, 7.382, 23.429], [-12.431, -0.217, 23.429], [-10.108, 1.124, 23.429], [-7.785, 2.465, 23.429], [-5.463, 3.806, 23.429], [-3.14, 5.147, 23.429]]}, "structure_relaxed_by_DFT": {"cell_angstrom": [[-3.871, 6.705, 0.0], [-11.613, -6.705, 0.0], [0.0, 0.0, 28.929]], "elements": ["N", "N", "N", "N", "N", "N", "Si", "Si", "Si", "Si", "Si", "Si", "N", "N", "N", "N", "Si", "Si", "Si", "Si", "Si", "Si", "N", "N", "N", "N", "N", "N", "N", "N", "N", "N", "N", "N", "Si", "Si", "Si", "Si", "Si", "Si", "N", "N", "N", "N", "Si", "Si", "Si", "Si", "Si", "Si", "N", "N", "N", "N", "N", "N", "N", "N", "N", "N", "N", "N", "Si", "Si", "Si", "Si", "Si", "Si", "N", "N", "N", "N", "Si", "Si", "Si", "Si", "Si", "Si", "N", "N", "N", "N", "N", "N", "N", "N", "N", "N", "N", "N", "Si", "Si", "Si", "Si", "Si", "Si", "N", "N", "N", "N", "Si", "Si", "Si", "Si", "Si", "Si", "N", "N", "N", "N", "N", "N", "Ir", "Ir", "Ir", "Ir", "Ir", "Ir", "Ir", "Ir", "Ir", "Ir", "Ir", "Ir", "Ir", "Ir", "Ir", "Ir", "Ir", "Ir", "Ir", "Ir", "Ir", "Ir", "Ir", "Ir", "Ir", "Ir", "Ir", "Ir", "Ir", "Ir", "Ir", "Ir", "Ir", "Ir", "Ir", "Ir", "Ir", "Ir", "Ir", "Ir", "Ir", "Ir", "Ir", "Ir", "Ir", "Ir", "Ir", "Ir", "Ir", "Ir", "Ir", "Ir", "Ir", "Ir", "Ir", "Ir", "Ir", "Ir", "Ir", "Ir"], "positions_angstrom": [[-5.569, 2.568, 6.002], [-9.44, -4.137, 6.002], [-2.764, 0.285, 5.84], [-10.506, 0.285, 5.84], [-2.72, 3.748, 5.825], [-6.591, -2.956, 5.825], [-1.308, 0.948, 6.092], [-9.05, 0.948, 6.092], [-4.232, 3.606, 6.315], [-8.103, -3.099, 6.315], [-6.131, 0.968, 6.135], [-10.002, -5.737, 6.135], [-11.434, -6.125, 5.5], [-7.563, 0.58, 5.5], [-3.931, -2.194, 6.773], [-11.673, -2.194, 6.773], [-5.474, -2.934, 7.065], [-13.216, -2.934, 7.065], [-3.62, -0.48, 7.026], [-11.362, -0.48, 7.026], [-6.5, 3.534, 7.199], [-10.371, -3.171, 7.199], [-5.12, 4.563, 7.389], [-8.992, -2.142, 7.389], [-8.894, 2.123, 7.353], [-12.765, -4.582, 7.353], [-5.298, 0.027, 7.271], [-13.04, 0.027, 7.271], [-6.613, 2.628, 8.675], [-10.484, -4.077, 8.675], [-6.037, -2.318, 8.635], [-13.779, -2.318, 8.635], [-2.866, -0.332, 8.647], [-10.608, -0.332, 8.647], [-8.056, 1.694, 8.775], [-11.927, -5.011, 8.775], [-6.098, -0.595, 8.722], [-13.84, -0.595, 8.722], [-5.188, 5.599, 8.76], [-9.059, -1.106, 8.76], [-15.472, -0.001, 8.706], [-7.729, -0.001, 8.706], [-3.873, 2.236, 9.574], [-7.744, -4.469, 9.574], [-3.649, 0.549, 9.915], [-11.391, 0.549, 9.915], [-2.522, 3.27, 9.915], [-6.393, -3.435, 9.915], [-5.442, 2.886, 9.915], [-9.313, -3.819, 9.915], [-1.242, 2.114, 10.137], [-8.985, 2.114, 10.137], [-5.29, 0.019, 10.137], [-13.032, 0.019, 10.137], [-5.081, 4.572, 10.137], [-8.952, -2.133, 10.137], [-6.072, 2.313, 11.44], [-9.921, -4.394, 11.444], [-2.827, 0.3, 11.402], [-10.601, 0.316, 11.472], [-2.71, 4.098, 11.461], [-6.578, -2.63, 11.439], [-1.319, 1.134, 11.562], [-9.068, 1.118, 11.57], [-4.191, 5.006, 11.567], [-8.049, -1.721, 11.56], [-6.133, 0.585, 11.534], [-13.842, 0.578, 11.567], [0.002, 0.009, 11.564], [-7.756, -0.012, 11.542], [-7.754, 4.468, 12.402], [-11.588, -2.226, 12.454], [-5.444, -2.907, 12.722], [-13.178, -2.848, 12.754], [-3.656, -0.542, 12.647], [-11.36, -0.542, 12.79], [-6.413, 3.426, 12.728], [-10.253, -3.288, 12.743], [-5.129, 4.575, 12.947], [-8.923, -2.189, 12.973], [-8.959, 2.115, 12.973], [-12.88, -4.551, 12.951], [-5.27, 0.015, 12.887], [-13.015, -0.002, 12.971], [-6.641, 2.626, 14.272], [-10.503, -4.187, 14.206], [-6.089, -2.266, 14.189], [-13.726, -2.22, 14.32], [-2.806, -0.166, 14.094], [-10.434, -0.388, 14.293], [-8.048, 1.658, 14.391], [-11.995, -5.057, 14.347], [-6.042, -0.542, 14.318], [-13.898, -0.509, 14.387], [-5.27, 5.61, 14.334], [-8.9, -1.186, 14.386], [-3.943, 6.671, 14.342], [-7.658, -0.004, 14.317], [-3.883, 2.429, 14.914], [-11.553, 2.124, 14.875], [-3.591, 0.754, 15.308], [-10.656, 0.766, 15.581], [-2.513, 3.36, 15.582], [-6.943, -3.105, 15.417], [-5.464, 2.929, 15.535], [-9.345, -4.578, 15.435], [-1.256, 2.11, 15.805], [-9.065, 1.614, 15.843], [-5.098, 0.016, 15.598], [-13.41, 0.429, 15.744], [-5.439, 4.665, 15.763], [-8.357, -2.104, 15.81], [-13.384, 3.696, 17.267], [-10.99, 5.154, 17.566], [-8.645, 6.438, 17.546], [-6.255, 7.702, 17.295], [-15.58, 2.416, 17.536], [-11.925, 1.555, 17.701], [-9.6, 2.989, 17.325], [-7.28, 4.218, 17.593], [-4.921, 5.537, 17.56], [-14.263, 0.138, 17.559], [-14.521, 6.04, 17.615], [-12.214, 7.402, 17.593], [-9.876, 8.72, 17.631], [-7.491, 10.021, 17.695], [-16.834, 4.653, 17.655], [-15.012, 4.212, 19.47], [-12.719, 5.573, 19.503], [-10.427, 6.879, 19.488], [-8.071, 8.219, 19.502], [-5.73, 9.568, 19.534], [-13.773, 2.0, 19.488], [-11.423, 3.338, 19.524], [-9.121, 4.66, 19.414], [-6.759, 6.044, 19.432], [-4.435, 7.34, 19.488], [-12.45, -0.243, 19.515], [-10.131, 1.106, 19.53], [-7.803, 2.452, 19.531], [-5.497, 3.778, 19.523], [-3.166, 5.11, 19.515], [-13.229, 3.774, 21.474], [-10.906, 5.115, 21.474], [-8.584, 6.456, 21.474], [-6.261, 7.797, 21.474], [-15.551, 2.433, 21.474], [-11.938, 1.539, 21.474], [-9.616, 2.88, 21.474], [-7.293, 4.221, 21.474], [-4.97, 5.562, 21.474], [-14.261, 0.198, 21.474], [-14.519, 6.009, 21.474], [-12.196, 7.35, 21.474], [-9.874, 8.691, 21.474], [-7.551, 10.032, 21.474], [-16.842, 4.668, 21.474], [-15.035, 4.221, 23.392], [-12.713, 5.562, 23.392], [-10.39, 6.903, 23.392], [-8.067, 8.244, 23.392], [-5.745, 9.585, 23.392], [-13.745, 1.986, 23.392], [-11.422, 3.327, 23.392], [-9.1, 4.668, 23.392], [-6.777, 6.009, 23.392], [-4.454, 7.35, 23.392], [-12.454, -0.249, 23.392], [-10.132, 1.092, 23.392], [-7.809, 2.433, 23.392], [-5.487, 3.774, 23.392], [-3.164, 5.115, 23.392]]}, "notes_on_the_results": {"warnings": ["The ceramic's top, from which the height is taken, is at its highest N, and 0.27 Å above the bare face's. Of the atoms in its outer 1 Å, 7 of 10 N have risen by 0.17 to 0.90 Å, 6 of 6 Si have risen by 0.31 to 0.58 Å and 2 of 10 N have sunk by 0.26 to 0.29 Å. The rest have kept their heights within 0.1 Å.", "Relaxed from where they part, the two sides would give 3.14 J/m². The work to part is less, since a side lies lower when it's relaxed as it was first made."]}, "run_times": ["search of a film's placings with PET-MAD (172 atoms): 202 s on 16 vCPUs (AMD EPYC).", "r²SCAN+rVV10 relaxation of a slab, 5 runs (60 to 172 atoms): 100 to 856 s each on 16 vCPUs (AMD EPYC, Intel Xeon).", "r²SCAN+rVV10 levels of a slab (172 atoms): 109 s on 16 vCPUs (AMD EPYC)."]}